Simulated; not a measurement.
{"property": "capture of carriers at a defect's level", "host": "monoclinic HfO₂", "formula": "HfO2", "space_group": "P2_1/c", "defect": "P on a site of Hf", "symbol": "P_Hf", "level": "(+1/0)", "method": "Every value is calculated by DFT, and not measured, in our plane-wave PAW DFT code. Each is under its method's name: the screened hybrid HSE06; DD-r²SCAN, which is r²SCAN with a share of 1/ε∞ = 0.22 of unscreened exact exchange; the middle-range hybrid HISS; or plain r²SCAN, whose gap is too narrow. The cell has 144 sites, on r²SCAN's lattice, with one mean-value k-point and smooth cutoffs centred on 510 eV (HSE06 and HISS) and 540 eV (DD-r²SCAN and r²SCAN). Each charge's start came from a search of many sites, shapes and spins in r²SCAN and HSE06. HSE06 relaxed those starts. To find two states that a downhill path joins, one charge's structure is then given the other charge and relaxed. Each method relaxed both states at those spins, and followed each along the line through the minima, with closed shells kept unpolarised. Lower electronic states were searched for at both minima's structures, and not at the other points. The points take a looser SCF tolerance than the default, which moved a test's energy by under 0.2 meV. Where the carrier leaves its orbital on the defect, the difference of the two curves is extended as a straight line. Levels have Kumagai and Oba's correction (Phys. Rev. B 89, 195205), and count from that method's own band edges. The ions beyond the cell are added, as a second vibration that a point charge displaces, to the relaxation energies, Huang–Rhys factors, light, barriers and cross-sections. Cross-sections follow Alkauskas, Yan and Van de Walle (Phys. Rev. B 90, 075202), on each method's anharmonic curves. All take HSE06's electron–phonon coupling with the bands within 26 meV of the edge, uncorrected for the cell's charge, and a point charge's Sommerfeld factor at HSE06's harmonic mean mass. That analysis is by our own code. There is no spin–orbit coupling, dispersion term, vibrational entropy or narrowing of the gap by vibrations.", "lab_check": {"result": "This kind missed most of the marks that were set before it was compared with measurements. Only its levels passed. The figures are HSE06's, mostly for Si, Ge and GaN, and no gate oxide or silicon nitride was checked.", "levels": "Passed in HSE06 and DD-r²SCAN, and missed in the other two. 55 of 57 were found, and missed by 0.13 eV on average (10% of the gap), and by up to 0.67. DD-r²SCAN's missed by 0.13, HISS's by 0.18 and r²SCAN's by 0.28. Differences within a host missed by 0.14 eV, which is 90% of their mean size, though those over 0.2 eV had the right sign in 93% of pairs. The only three in oxides (Ga₂O₃ and ZnO) were all about 0.4 eV too shallow (34 to 71% of their depth). HSE06's gaps of GaN and AlN are 8% too narrow, and the other hybrids' 5 to 16% too wide. Oxides' gaps may be further off.", "relaxation_energies": "Missed. 20 were too large by 0.17 eV on average (53% of the measured mean), as an offset and not a factor, and the other hybrids' were larger still. In GaN about 0.07 eV of that comes from how the measured ones are defined. Changes within a host were good to 28%, and those over 0.1 eV had the right sign in 96% of pairs. Ten phonon energies were 37% too low, largely as they leave out the ions beyond the cell.", "light": "Missed. All 16 energies were too low, by 0.45 eV on average (17%; DD-r²SCAN's missed by 12% and HISS's by 11%) and by up to 1.3 in ZnO, though changes over 0.2 eV within a host all had the right sign. Ten widths in GaN were within 11% on average, but their order was unreliable.", "cross_sections": "Missed badly. 30 of 44 got a value. The 16 that release under three times their relaxation energy were off by a median factor of 10, and by up to 10⁵. The other 14 were off by a median factor of about 6,000, and by up to 10¹⁰ or more, nearly all too low, as were all 7 at attractive centres.", "barriers": "Missed. The cross-sections' own had a value for only 11, which missed by 0.02 eV on average, or as much as their size. Of the 16 classical barriers on the curves, 8 were under 0.1 eV, and the rest were 0.12 to 2.3 eV. So a high barrier or a small cross-section here doesn't show that the real capture is slow."}, "known_error": "A random sample, of 69 levels of 25 defects, was repeated in HSE06 in a cell about twice as large, at one k-point. In gaps over 2 eV the levels moved by 0.3% of the gap on average, the relaxation energies by 1.5% of their mean and the barriers by 5% of theirs. In narrower gaps those were 1.3%, 7% and 27%, the last mostly in a few cases. Cross-sections typically moved under twofold, but at worst by over 10⁵ (in Ge). By the later, fuller set of those repeats, about one in nine distances between the minima, and one in seven Huang–Rhys factors, moved by 10% or more. Searching 26 crossings in all coordinates changed their barriers by about 20% of their mean, and lowered 5 by over 0.1 eV. In a small cell, VASP's HSE06 repeated 172 sums of the two relaxation energies to 0.3% of their mean in the wider gaps, and to 0.5% in the narrower. In one more it ended in another electronic state, and was 55% higher. A barrier that rests on an extended curve is rough. Searching 47 defects again, with three times the random moves, found a state that was over 0.1 eV lower at 5 of their 154 stable charges (3%), all in oxides.", "definitions": "Q is the mass-weighted distance along the straight line from the higher charge's minimum (x = 0) to the lower's (x = 1). A charge's relaxation energy is its energy at the other's structure above its own minimum. Its phonon energy is from the cell's curvature along Q about that minimum, and its Huang–Rhys factor counts the phonons in its relaxation. A barrier on the curves is the least classical energy at which the two states meet, with the carrier at its band's edge. Tunnelling or a crossing off the line can make a real activation energy far lower, and a repulsive centre's field adds to it. Marcus's is (released − λ)²/4λ, for the mean relaxation energy λ, where the two are within twofold. A capture is inverted if it releases more than the final charge's relaxation energy. Light's energies are vertical ones, between the level and that band's edge. They're given where they lie in the gap and both charges keep the carrier on the defect, and don't show that it glows. A width is at half height, for a Gaussian. It takes one vibration along the line for all those in the cell, and so is narrower than they would give wherever soft and stiff ones both take part. A cross-section is for direct capture by many phonons alone, into one final structure, and is the coefficient over √(3kT/m), with the density-of-states mass. It leaves out capture through excited or hydrogen-like states, other vibrations, Auger capture and light, so a real one can be far larger. The carrier is taken to be in its band, though many oxides trap holes by themselves. A host's atom between the sites, with an empty site beside it, has sometimes just swung aside by about 1 Å, with its bonds whole. A small v is a vacancy.", "notes_with_values_in_HSE06_unless_they_name_another_method": ["In this host HSE06 traps a hole with no defect, about 0.11 eV from its band's edge. So a defect binds one only by as much as its level is deeper than that.", "Some of these results are doubtful; see the notes after them."], "band_gap_eV": {"HSE06": 5.72, "DD-r²SCAN": 6.58, "HISS": 6.58, "r²SCAN": 4.59}, "level_above_valence_band_eV": {"HSE06": 3.23, "DD-r²SCAN": 3.57, "HISS": 3.84, "r²SCAN": 2.27}, "distance_between_the_minima_u½Å": {"HSE06": 6.59, "DD-r²SCAN": 6.74, "HISS": 6.72, "r²SCAN": 6.46}, "longest_move_of_an_atom_Å": {"HSE06": 0.8, "DD-r²SCAN": 0.83, "HISS": 0.84, "r²SCAN": 0.78}, "part_of_each_relaxation_energy_from_ions_beyond_the_cell_eV": 0.28, "states": [{"charge": 1, "net_spin_μB": 0, "structure_in_HSE06": "One P lies 0.72 Å from a 7-fold site of Hf, with 4 O at 1.53 to 1.58 Å and 1 Hf at 2.83 Å. Of the host's other atoms, these have drawn apart: O–Hf from 2.05 to 2.78 Å.", "relaxation_energy_eV": {"HSE06": 2.74, "DD-r²SCAN": 2.85, "HISS": 3.19, "r²SCAN": 2.21}, "phonon_energy_meV": {"HSE06": 66, "DD-r²SCAN": 70, "HISS": 71, "r²SCAN": 63}, "Huang_Rhys_factor": {"HSE06": 40.0, "DD-r²SCAN": 40.0, "HISS": 44.0, "r²SCAN": 34.0}}, {"charge": 0, "net_spin_μB": 1, "structure_in_HSE06": "One P lies 0.70 Å from a 7-fold site of Hf, with 3 O at 1.56 to 1.58 Å.", "relaxation_is_a_rough_one_from_an_extended_curve_in": "HSE06, DD-r²SCAN, HISS and r²SCAN", "relaxation_energy_eV": {"HSE06": 3.5, "DD-r²SCAN": 3.83, "HISS": 4.01, "r²SCAN": 3.29}, "phonon_energy_meV": {"HSE06": 32, "DD-r²SCAN": 33, "HISS": 34, "r²SCAN": 32}, "Huang_Rhys_factor": {"HSE06": 100.0, "DD-r²SCAN": 110.0, "HISS": 110.0, "r²SCAN": 98.0}}], "electron_capture": {"reaction": "P_Hf(+1) + e⁻ → P_Hf(0)", "centre": "attractive", "energy_released_eV": {"HSE06": 2.49, "DD-r²SCAN": 3.01, "HISS": 2.74, "r²SCAN": 2.31}, "barrier_rests_on_an_extended_curve_in": "HSE06, DD-r²SCAN, HISS and r²SCAN", "barrier_on_the_curves_eV": {"HISS": "0.1 to 0.3, by where the extension begins"}, "Marcus's_barrier_eV": {"HSE06": 0.03, "DD-r²SCAN": 0.01, "HISS": 0.05, "r²SCAN": 0.02}, "absorbed_light_that_frees_the_carrier_eV": {"HSE06": 5.23, "DD-r²SCAN": 5.86, "HISS": 5.92, "r²SCAN": 4.53}, "doubts_on_the_cross_section": "An attractive centre often captures much faster through its hydrogen-like states.", "direct_multiphonon_cross_section_at_300_K_cm²": {"HSE06": 3.1e-16, "DD-r²SCAN": 3.9e-15, "r²SCAN": 3.1e-16}, "its_range_among_the_hybrids_in_decades": 1.1, "in_HSE06": {"coupling_eV_per_u½Å": 0.014, "coupling_taken_at": "P_Hf(0)", "Sommerfeld_factor_at_300_K": 10.0, "coefficient_at_300_K_cm³_per_s": 2.9e-09, "cross_section_cm²": {"150 K": 5.7e-17, "450 K": 1e-15}, "its_activation_energy_near_300_K_eV": 0.08}}, "hole_capture": {"reaction": "P_Hf(0) + h⁺ → P_Hf(+1)", "centre": "neutral", "energy_released_eV": {"HSE06": 3.23, "DD-r²SCAN": 3.57, "HISS": 3.84, "r²SCAN": 2.27}, "barrier_on_the_curves_eV": {"DD-r²SCAN": "not found, as the level stops moving", "r²SCAN": 0.0}, "Marcus's_barrier_eV": {"HSE06": 0.0, "DD-r²SCAN": 0.0, "HISS": 0.0, "r²SCAN": 0.02}, "emitted_light_eV": {"HSE06": 0.49, "DD-r²SCAN": 0.72, "HISS": 0.65, "r²SCAN": 0.06}, "doubts_on_the_cross_section": "In HSE06 and HISS the curves cross close to the minimum at which the coupling was taken, where a coupling that is linear in the move vanishes, so the cross-section may be off tenfold or more, mostly by being too small.", "direct_multiphonon_cross_section_at_300_K_cm²": {"HSE06": 7.4e-18, "HISS": 1.2e-18}, "its_range_among_the_hybrids_in_decades": 0.8, "in_HSE06": {"coupling_eV_per_u½Å": 0.015, "coupling_taken_at": "P_Hf(0)", "Sommerfeld_factor_at_300_K": 1.0, "coefficient_at_300_K_cm³_per_s": 4.9e-11, "cross_section_cm²": {"150 K": 5.9e-18, "450 K": 1.1e-17}, "its_activation_energy_near_300_K_eV": 0.02}}, "agreement_between_methods": {"the_level_lies": {"in the gap's upper half": "HSE06, DD-r²SCAN and HISS", "in the gap's lower half": "r²SCAN"}, "the_lower_barrier_on_the_curves_is": {"neither, within 0.05 eV or both too high": "HSE06", "the hole's": "r²SCAN"}, "the_electron's_capture_is": {"not inverted": "HSE06, DD-r²SCAN, HISS and r²SCAN"}, "the_hole's_capture_is": {"inverted": "HSE06, DD-r²SCAN, HISS and r²SCAN"}, "range_of_λ_among_the_hybrids_as_percent_of_its_mean": 14}, "atoms_in_HSE06": {"orbital_that_takes_the_carrier": "By Löwdin's projections at x = 0.43 and one k-point, which can make like atoms differ, it has 45% on P1 (mostly p), 15% on O3 (mostly p) and 10% on O1 (mostly p), and 1% on the half of the atoms that is furthest from the defect.", "bonds_and_near_distances_that_change_most_Å_from_+1_to_0": ["O3–P1 1.574 → 2.751", "Hf2–O3 2.656 → 2.055", "O1–Hf4 2.779 → 2.218", "Hf3–O3 2.542 → 2.156", "Hf1–O3 2.417 → 2.089", "O7–Hf5 2.458 → 2.210"], "columns": "atom | place at x = 0, in Å from the defect's middle | move to x = 1, in Å | moments at x = 0 and 1, in μB | Bader charges likewise", "nearest_atoms": ["P1 | 0.00 0.00 0.00 | -0.15 0.30 0.29 | 0.00 0.53 | 3.84 2.99", "O1 | -0.23 1.10 1.03 | -0.45 0.38 0.13 | 0.00 0.08 | -1.55 -1.52", "O2 | -1.23 -0.95 0.14 | 0.00 0.12 0.14 | 0.00 0.09 | -1.54 -1.51", "O3 | 1.19 -0.96 -0.37 | 0.45 -0.56 -0.36 | 0.00 0.03 | -1.54 -1.35", "O4 | -0.31 0.71 -1.37 | -0.01 0.08 0.17 | 0.00 0.07 | -1.53 -1.51", "O5 | 2.19 1.41 -0.64 | -0.06 -0.08 0.06 | 0.00 0.04 | -1.37 -1.36", "O6 | 1.21 -1.44 2.15 | -0.03 0.01 -0.11 | 0.00 0.04 | -1.35 -1.35", "Hf1 | 3.12 -0.21 -1.62 | -0.03 -0.10 0.00 | 0.00 0.01 | 2.79 2.78", "Hf2 | 0.84 -2.91 -2.13 | 0.10 0.01 0.06 | 0.00 0.00 | 2.76 2.77", "Hf3 | 2.68 -2.41 1.09 | -0.03 0.00 -0.14 | 0.00 0.01 | 2.78 2.77", "Hf4 | -2.49 2.71 0.92 | 0.00 0.03 0.03 | 0.00 0.01 | 2.75 2.76", "O7 | 1.98 -3.70 -0.47 | 0.08 -0.29 0.03 | 0.00 0.00 | -1.42 -1.40", "Hf5 | 3.15 -5.50 -1.67 | -0.02 -0.01 0.03 | 0.00 0.00 | 2.77 2.77"]}, "curves_in_HSE06": {"columns": "x | Q in u½Å | the cell's energy in eV above its own minimum, of P_Hf(+1) | of P_Hf(0). Brackets mark a point that the curve leaves out, as one charge's electrons are changing their state there or before it, and a dash one that wasn't obtained.", "points": ["-0.27 | -1.75 | 2.662 | –", "-0.21 | -1.39 | 1.448 | –", "-0.15 | -0.99 | 0.621 | –", "-0.11 | -0.76 | 0.328 | (2.785)", "0.00 | 0.00 | 0.000 | (2.419)", "0.14 | 0.94 | 0.262 | (2.275)", "0.29 | 1.88 | 0.752 | 1.823", "0.43 | 2.82 | 1.245 | 1.254", "0.57 | 3.76 | 1.659 | 0.755", "0.71 | 4.70 | 1.978 | 0.365", "0.86 | 5.64 | 2.223 | 0.101", "1.00 | 6.59 | 2.453 | 0.000", "1.17 | 7.72 | 2.851 | 0.181", "1.31 | 8.63 | 3.385 | 0.625", "1.45 | 9.56 | 4.242 | 1.422", "1.59 | 10.50 | 5.489 | 2.622"]}, "host_crystal": {"primitive_cell_Å": ["5.1136 0.0000 -0.0068", "0.0000 5.1816 0.0000", "-0.8647 0.0000 5.2237"], "supercell_matrix": [[-1, 2, -1], [1, 2, 1], [2, -1, -1]], "nearest_image_Å": 12.4, "means_over_directions_in_r²SCAN": {"optical_permittivity": 4.55, "static_permittivity": 17.6, "mean_longitudinal_optical_phonon_meV": 83}, "masses_of_one_band_and_valley_in_HSE06": {"electron": {"density_of_states": 1.6, "harmonic_mean": 1.3}, "hole": {"density_of_states": 3.1, "harmonic_mean": 2.7}}}, "notes_on_the_results": {"notes_with_values_in_HSE06_unless_they_name_another_method": ["This P_Hf(+1) lies 0.51 eV above the lowest that was found at that charge, and so is metastable. The level between the two charges' lowest states is at 3.74 eV from the valence band's edge.", "P_Hf(0) is never the lowest charge (a negative U), by at least 0.54 eV: +1 and -1 are equal at 3.20 eV from the valence band's edge.", "In HSE06, DD-r²SCAN, HISS and r²SCAN the carrier changes its orbital on the defect between the minima. The curves keep to one orbital, so barriers beyond that change are less sure.", "In HSE06, DD-r²SCAN, HISS and r²SCAN an atom moves by over 0.6 Å, so one straight vibration describes the change only roughly.", "In DD-r²SCAN the level stops moving along the line before it reaches the valence band. An excited state, which an extended curve may follow, or other motions could still take it there, so this doesn't show that holes are captured slowly."]}, "run_times": ["HSE06 relaxation and search for lower electronic states in our DFT code, 4 runs (144 atoms): 30 to 39 s each on one H200.", "HSE06 in our DFT code: both charges' relaxations, the points of both curves, and the searches for lower electronic states (144 atoms): 255 s on one H200.", "HSE06 relaxation of the perfect supercell, and band edges in the primitive cell, in our DFT code (144 atoms): 19 s on one H200.", "HSE06 electron–phonon couplings with the band edges in our DFT code (144 atoms): 142 s on one H200.", "DD-r²SCAN in our DFT code: both charges' relaxations, the points of both curves, and the searches for lower electronic states (144 atoms): 309 s on one H200.", "DD-r²SCAN relaxation of the perfect supercell, and band edges in the primitive cell, in our DFT code (144 atoms): 17 s on one H200.", "HISS in our DFT code: both charges' relaxations, the points of both curves, and the searches for lower electronic states (144 atoms): 306 s on one H100.", "HISS relaxation of the perfect supercell, and band edges in the primitive cell, in our DFT code (144 atoms): 49 s on one H200.", "r²SCAN in our DFT code: both charges' relaxations, the points of both curves, and the searches for lower electronic states (144 atoms): 1,485 s on 32 vCPUs (Intel Xeon).", "r²SCAN relaxation of the perfect supercell, and band edges in the primitive cell, in our DFT code (144 atoms): 20 s on 32 vCPUs (AMD EPYC)."]}